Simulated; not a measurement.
{"formula": "In2SBr", "space_group": "C2/m", "property": "band gap", "method": {"name": "HSE06, without phonons or spin–orbit coupling, but for the values that name the coupling", "program": "dft", "known_error": "In our tests on 150 semiconductors to which it gave 1 to 4 eV, HSE06 missed the measured gap by 0.3 eV on average, and was up to about 1 eV too narrow in ionic ones."}, "notes": ["HSE06's band edges were sought on its k-mesh, at points where the ground state's bands lie at or near their edges, and where its own levels pointed to a narrower gap. So a place that symmetry doesn't fix is usually taken from those bands, and is only rough.", "Coordinates of k are in the reciprocal axes of the conventional cell."], "structure": {"cell": {"a": 11.149, "b": 3.972, "c": 10.651, "beta": 94.34}, "sites": [["In", "4i", 0.109, 0, 0.4454], ["In", "4i", 0.3386, 0, 0.9069], ["S", "4i", 0.2816, 0, 0.6381], ["Br", "4i", 0.0173, 0, 0.82]], "relaxed_in": "r²SCAN+rVV10", "starting_structure": "a calculated one from the Alexandria database"}, "values": {"band_gap_eV": 1.78, "gap_type": "indirect", "valence_top_at": "near k = (0.47, 0.11, −0.02)", "conduction_bottom_at": "near k = (0.61, 0, 0.23)", "least_direct_gap_eV": 1.93, "least_direct_gap_at": "near k = (0.6, 0, 0.18)", "band_gap_with_spin_orbit_eV": 1.77}, "ground_state": {"method": "r²SCAN+rVV10", "program": "dft", "energy_above_hull_meV_per_atom": 47, "band_gap_eV": 1.41, "magnetic_order": "none"}, "notes_on_the_results": {"notes": ["At their nearest, the two edges' k-points lie 0.25 Å⁻¹ apart.", "The gap with spin–orbit coupling is HSE06's, less the 0.01 eV that the coupling takes from the gap in r²SCAN on this structure."]}, "run_times": {"this_property": ["HSE06 single point with band energies (8 atoms, 96 k-points, bands at 6 k-points): 21 s on 16 vCPUs (Intel Xeon).", "r²SCAN single point, 2 runs (8 atoms): 9 s (40 k-points) and 19 s (180 k-points) on 4 vCPUs (Intel Xeon).", "r²SCAN single point with band energies, 4 runs (8 atoms, 40 k-points): from 10 s (bands at 10 k-points) to 24 s (bands at 100 k-points) on 4 vCPUs (Intel Xeon), summing to 67 s.", "r²SCAN+SOC single point with band energies (8 atoms, 40 k-points, with a search for the band edges over many further k-points): 6 s on 16 vCPUs (AMD EPYC).", "Together these used 14 vCPU-minutes.", "Of these, the runs added for a study of the band edges with spin–orbit coupling (methods run: r²SCAN, r²SCAN+SOC) used 7.9 vCPU-minutes.", "A calculation may also rest on runs that weren't added for it."]}}